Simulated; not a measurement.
{"formula": "NaBi3O2(PO4)2", "space_group": "P1", "property": "refractive index and optical absorption", "method": {"name": "r²SCAN with spin–orbit coupling, by independent particles, with the shift that would give HSE06's gap without the coupling, and without excitons, local fields or phonons", "program": "dft", "known_error": "In our tests it missed 15 measured gaps of compounds of Tl, Pb or Bi by 0.4 eV on average, mostly too low, and eight refractive indices were 4% too high."}, "notes": ["Each transition is smeared by 0.1 eV, which limits how well an onset is placed.", "The remaining notes are on the crystal's structure and ground state.", "With spin–orbit coupling a gap in r²SCAN is usually too narrow, so it needn't be nearer the real one than the gap without."], "structure": {"cell": {"a": 5.614, "b": 6.704, "c": 6.942, "alpha": 107.2, "beta": 109.1, "gamma": 99.65}, "sites": [["Na", "1a", 0, 0, 0], ["Bi", "1a", 0.2211, 0.5581, 0.1049], ["Bi", "1a", 0.4517, 0.169, 0.7579], ["Bi", "1a", 0.7856, 0.3788, 0.3477], ["P", "1a", 0.4348, 0.6313, 0.6914], ["P", "1a", 0.8289, 0.9445, 0.4355], ["O", "1a", 0.0101, 0.9706, 0.6672], ["O", "1a", 0.2551, 0.4897, 0.7622], ["O", "1a", 0.254, 0.6014, 0.4545], ["O", "1a", 0.38, 0.2877, 0.0816], ["O", "1a", 0.5253, 0.8731, 0.8441], ["O", "1a", 0.5995, 0.0434, 0.4365], ["O", "1a", 0.6682, 0.5423, 0.6961], ["O", "1a", 0.7056, 0.6961, 0.2893], ["O", "1a", 0.8582, 0.3187, 0.0417], ["O", "1a", 0.9897, 0.0622, 0.3383]], "relaxed_in": "r²SCAN", "starting_structure": "a guess, made by putting other elements into another crystal's structure, and relaxing or resizing it with learned potentials"}, "values": {"refractive_index_at_long_wavelengths": 2.0, "electronic_permittivity": 4.0, "refractive_index_at_589_nm": 2.06, "refractive_index_at_589_nm_by_polarisation": {"at 37° from b": 2.03, "at 21° from c": 2.04, "at 15° from a": 2.1}, "birefringence_at_long_wavelengths": 0.06, "birefringence_at_589_nm": 0.068, "abbe_number": 24, "onset_of_direct_absorption_at_1_per_μm_eV": 4.11, "onset_above_band_gap_eV": 0.06, "onset_of_direct_absorption_at_10_per_μm_eV": 4.67, "direct_absorption_at_589_nm_per_μm": 0, "efficiency_of_an_ideal_solar_cell_0.5_μm_thick_by_direct_absorption_percent": 0.0}, "ground_state": {"method": "r²SCAN", "program": "dft", "energy_above_hull_meV_per_atom": 0, "magnetic_order": "none"}, "notes_on_the_results": {"notes": ["Every transition is moved up by 0.78 eV, which without the coupling would make the least direct gap 4.70 eV, as in HSE06. The coupling narrows r²SCAN's least direct gap by 0.59 eV, to 3.33 eV, which the shift makes 4.11 eV. It narrows r²SCAN's band gap by 0.59 eV, and the same change turns the 4.64 eV in HSE06 into 4.05 eV.", "Some polarisation reaches 1 per μm at 4.11 eV, and at 4.20 eV all of them do, a spread of 0.09 eV. The first polarisation lies at 39° from c and the last at 47° from b, 88° apart.", "Up to 11 eV, the mean ε₂, smoothed by 0.1 eV, has peaks of 4.1 at 5.3 eV, 4.6 at 7.3 eV and 4.6 at 8.4 eV.", "Without the coupling, by the same functional and shift, absorption would reach 1 per μm at 4.73 eV, which is 0.09 eV above its band gap of 4.64 eV; the spread between polarisations would be 0.32 eV; the index at 589 nm would be 2.00; the Abbe number would be 30.6; a film's efficiency would be 0.0%.", "The remaining notes are on the crystal's structure and ground state.", "Without spin–orbit coupling, a wide gap in r²SCAN of an oxide of Bi is typically within about 10% of the measured edge of absorption."]}, "run_times": {"this_property": ["r²SCAN single point (16 atoms, 48 k-points): 9 s on 4 vCPUs (AMD EPYC).", "HSE06 single point with band energies (16 atoms, 36 k-points, bands at 7 k-points): 53 s on 16 vCPUs (Intel Xeon).", "r²SCAN+SOC single point with band energies (16 atoms, 48 k-points, with a search for the band edges over many further k-points): 17 s on 16 vCPUs (AMD EPYC).", "r²SCAN+SOC single point with independent-particle optics (16 atoms, 120 k-points, 960-point k-mesh for the optics, 222 bands): 14 min on 16 vCPUs (Intel Xeon).", "r²SCAN single point with independent-particle optics (16 atoms, 120 k-points, 960-point k-mesh for the optics, 111 bands): 3.5 min on 16 vCPUs (Intel Xeon).", "r²SCAN single point with independent-particle optics (16 atoms, 80 k-points, 111 bands, k·p interpolation between the k-points): 56 s on 4 vCPUs (AMD EPYC).", "Together these used 5.1 vCPU-hours."]}}